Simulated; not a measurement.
{"formula": "La2Pd4ZnP3", "space_group": "P-4m2", "property": "orbital make-up of the electronic states", "method": {"name": "r²SCAN, with Löwdin's projections of the states", "program": "our DFT code", "known_error": "In our tests on 61 crystals, our DFT code and VASP agreed within 0.05 eV on a centre and 1 point on a share nine times in ten, but another choice of orbitals often changes a share by 10 to 60% of itself, and typically moves a centre by 0.1 eV, or by 0.3 for an early metal's d and 0.7 for a metal's p."}, "notes": ["Our DFT code projects the states on free atoms' orbitals, made orthogonal by Löwdin's method, and our own script averages over energy, so counts and shares are approximate.", "A shell's centre is the mean energy of the middle 80% of its filled states, over all its element's atoms, and its marks are the means around their 10% and 90% points. Its count includes its share of the bonds, so a formally empty shell has one too.", "In our tests against measurement (in arXiv:1505.05245 and arXiv:2007.11150), r²SCAN put the d states of Zn and Cd 1.6 to 3.2 eV too high.", "Energies are from the Fermi level, and states are counted down to −12 eV, or −17 for La 5d, Zn 3d and P 3p. A shell may have gaps between its marks, so its centre is a mean and needn't be a level. Weight in a distant band can pull a mark far out, and the centre too.", "Densities of states are of both spins, and are converged to about 5%, except beside narrow peaks and in dips. Those at the Fermi level are averaged over about 0.1 eV, so beside a steep edge they take in its tail.", "The rest of the states lies in shells that aren't named, such as most elements' outer s, or in no orbital, as between the atoms. Most metals' empty p shells aren't projected on, so their neighbours' counts and shares take in part of that weight.", "The d shell of La is wide enough to take in part of the neighbours' states, so its weight in the filled states and at the Fermi level can be too high.", "The f shell of La is empty in the free atom, so its count is mixed in from other states, and its weight in the filled states and at the Fermi level depends much on the projection."], "structure": {"cell": {"a": 4.26, "c": 9.971}, "sites": [["La", "2g", 0, 0.5, 0.2441], ["Pd", "1a", 0, 0, 0], ["Pd", "1b", 0.5, 0.5, 0], ["Pd", "2g", 0, 0.5, 0.6251], ["Zn", "1c", 0.5, 0.5, 0.5], ["P", "1d", 0, 0, 0.5], ["P", "2g", 0, 0.5, 0.8654]], "relaxed_in": "r²SCAN", "starting_structure": "a calculated one from the Alexandria database"}, "values": {"filled_shells": {"La 5d": {"electrons_per_atom": 2.2, "centre_eV": -2.82, "lower_mark_eV": null, "upper_mark_eV": -0.4}, "La 4f": {"electrons_per_atom": 0.2, "centre_eV": -2.16, "lower_mark_eV": -5.6, "upper_mark_eV": -0.2}, "Pd 4d": {"electrons_per_atom": 9.2, "centre_eV": -3.71, "lower_mark_eV": -5.6, "upper_mark_eV": -1.7}, "Zn 3d": {"electrons_per_atom": 10.0, "centre_eV": -7.75, "lower_mark_eV": -7.9, "upper_mark_eV": -7.1}, "P 3p": {"electrons_per_atom": 3.7, "centre_eV": -3.9, "lower_mark_eV": -6.0, "upper_mark_eV": -0.8}}, "states_at_the_fermi_level_per_eV_per_atom": 0.46, "mean_states_per_eV_per_atom_in_ranges_from_the_fermi_level": {"−1.5 to 0 eV": 0.54, "−0.3 to 0 eV": 0.45, "0 to 0.3 eV": 0.43, "0 to 1.5 eV": 0.34}, "shares_at_the_fermi_level_percent": {"La 5d": 27, "P 3p": 25, "Pd 4d": 24, "La 4f": 5, "the rest": 19}, "states_at_the_fermi_level_per_eV_per_atom_of_its_element": {"La 5d": 0.61, "La 4f": 0.11, "Pd 4d": 0.27, "Zn 3d": 0.01, "P 3p": 0.38}}, "ground_state": {"method": "r²SCAN", "program": "our DFT code", "energy_above_hull_meV_per_atom": 91, "magnetic_order": "none"}, "notes_on_the_results": {"notes": ["Part of La 5d lies far down, among the s bands, which pull its lower mark down to −8.1 eV, so that isn't given as a value.", "Within 1.5 eV of the Fermi level the density of states, per eV and atom and averaged over about 0.1 eV, is highest (0.71) at −0.75 eV. Within 1.5 eV of the Fermi level it is lowest (0.25) at +1.10 eV."]}, "run_times": {"this_property": ["Our DFT code, r²SCAN single point with density of states (10 atoms, 256 k-points, 1,792-point k-mesh for the density of states): 32 s on 16 vCPUs (AMD EPYC)."]}}